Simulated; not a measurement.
{"material": "amorphous Si₀.₈Ta₀.₂O₂.₁ on GaN", "family": "amorphous insulators on GaN and silicon carbide", "design": {"channel": "GaN", "host": "Si", "guest": "Ta", "share": 0.2, "nitrogen": 0}, "what": "one cell of amorphous Si₀.₈Ta₀.₂O₂.₁", "formula": "Ta8O84Si32", "method": "Quenched from the melt with the learned potential PET-MAD, which also gave the vibrations, and relaxed with its cell in r²SCAN (our DFT code). The gap with vibrations is from one snapshot, so its difference from the gap at rest is noisy. A gap is at Γ. It passes over one filled level for every 20 anions, and up to as many empty ones that are spread over fewer than ten atoms. The optical permittivity is from r²SCAN in VASP.", "check_against_measurements": {"summary": "Barriers for holes were compared with 18 photoemission values from three groups, mostly of simple oxides on GaN. A change of insulator within one group's values was 0.63 eV off, against 1.03 eV for predicting no change, but among the metal oxides alone it was hardly better than predicting no change. Barriers for electrons failed the same check (1.6 eV off, no better than no change), and oxynitrides, the interface's own dipole and the other properties are unchecked.", "properties": {"barrier for holes": {"bar": "missed, with an error in a change of 0.63 eV, where 0.5 was allowed and predicting no change gives 1.03", "least_change_taken_as_resolved": "0.65 eV"}}, "failed": {"barrier for electrons": "an error in a change of 1.63 eV, against a bar of 0.50 and 1.60 for predicting no change"}}, "known_limit": "Against 12 measured cases on GaN and SiC, ten of this method's conduction edges were within about 0.8 eV, as often high as low. MgO's was about 3 eV too low, and that of an oxide of Al and Ti 1.5 eV too high. So a change in the barrier for electrons between insulators was no better than predicting none.", "caveats": ["By our own rule, a cell is partly crystallised if its cations' strongest Bragg peak is over half a perfect crystal's. Glassy ones have 0.15 to 0.4 of it, and some lie between.", "The hybrid's gaps of these glasses can miss those of real films by about 2 eV either way. Silica's is 9.9 eV against a measured 8.9 (Afanas'ev and Stesmans, 2000), and MgO's barriers on GaN are 2.3 eV for holes and 0.1 for electrons, against a measured 1.2 and 2.8 (Supardan and colleagues, 2019)."], "quench_ps": 13.8, "partly_crystallised": false, "density_g_cm3": 3.323, "optical_permittivity_zz": 2.497, "gap_ev": {"r2scan": 5.026, "hse06": 6.223, "dielectric_dependent_pbe0": 8.525, "dielectric_dependent_pbe0_with_vibrations": 8.305}, "cations": {"Si": {"anions_around": 4.0, "median_bond_angstrom": 1.623}, "Ta": {"anions_around": 5.5, "median_bond_angstrom": 1.943}}, "largest_force_left_ev_angstrom": 0.034, "structure_from_learned_potential": {"lattice_angstrom": [[12.278, 0.0, 0.0], [0.0, 12.278, 0.0], [0.0, 0.0, 12.278]], "sites_fractional": [["O", 0.2799, 0.6956, 0.9601], ["O", 0.0202, 0.5027, 0.3012], ["O", 0.4, 0.4805, 0.9142], ["O", 0.4497, 0.1641, 0.7649], ["Si", 0.4397, 0.3943, 0.4066], ["O", 0.3473, 0.2685, 0.9196], ["Si", 0.0374, 0.3297, 0.677], ["O", 0.6903, 0.1174, 0.9217], ["Si", 0.3824, 0.1486, 0.8763], ["O", 0.1815, 0.6245, 0.342], ["O", 0.6131, 0.5752, 0.2026], ["O", 0.7548, 0.4223, 0.5458], ["Si", 0.8322, 0.4511, 0.6481], ["O", 0.5923, 0.6472, 0.4012], ["Si", 0.5899, 0.0357, 0.9352], ["O", 0.2602, 0.6982, 0.5668], ["Si", 0.7067, 0.3987, 0.8416], ["Si", 0.9388, 0.6471, 0.0415], ["Si", 0.0208, 0.9567, 0.5943], ["Si", 0.2294, 0.7338, 0.2947], ["O", 0.0933, 0.9453, 0.902], ["O", 0.0886, 0.2985, 0.3535], ["Ta", 0.0939, 0.1748, 0.4502], ["Si", 0.9927, 0.3753, 0.3106], ["O", 0.3871, 0.1429, 0.1697], ["Si", 0.346, 0.0904, 0.457], ["O", 0.8948, 0.3635, 0.3981], ["O", 0.7506, 0.5062, 0.3464], ["Si", 0.0571, 0.602, 0.3768], ["O", 0.9604, 0.34, 0.1893], ["O", 0.4473, 0.1196, 0.3774], ["Si", 0.7107, 0.2211, 0.2574], ["O", 0.3234, 0.9604, 0.4659], ["O", 0.1637, 0.8403, 0.3459], ["O", 0.7075, 0.0129, 0.4701], ["O", 0.2881, 0.5961, 0.7729], ["Ta", 0.7155, 0.1283, 0.5653], ["Si", 0.1694, 0.7588, 0.6455], ["O", 0.0883, 0.8437, 0.5901], ["O", 0.7173, 0.2776, 0.7904], ["O", 0.4138, 0.9274, 0.1175], ["O", 0.7689, 0.7065, 0.281], ["Ta", 0.3684, 0.6888, 0.6827], ["Si", 0.2827, 0.9002, 0.3576], ["O", 0.7844, 0.1147, 0.2846], ["O", 0.7667, 0.4797, 0.7576], ["O", 0.2257, 0.7263, 0.1638], ["O", 0.5828, 0.4397, 0.8397], ["O", 0.2302, 0.0262, 0.0615], ["O", 0.046, 0.6254, 0.9614], ["O", 0.0966, 0.0535, 0.5509], ["Si", 0.8381, 0.7934, 0.872], ["O", 0.4089, 0.6206, 0.131], ["O", 0.7479, 0.087, 0.7104], ["O", 0.3873, 0.3272, 0.5072], ["O", 0.9918, 0.0911, 0.365], ["O", 0.6109, 0.9572, 0.04], ["O", 0.5881, 0.2241, 0.5867], ["O", 0.8442, 0.7037, 0.9675], ["O", 0.067, 0.5689, 0.5019], ["O", 0.0923, 0.6607, 0.6966], ["Ta", 0.1892, 0.5783, 0.9063], ["Si", 0.5385, 0.6377, 0.1156], ["O", 0.8758, 0.8879, 0.2979], ["O", 0.5847, 0.9586, 0.8268], ["Ta", 0.8631, 0.3782, 0.0748], ["O", 0.96, 0.3192, 0.9719], ["O", 0.3962, 0.5206, 0.3872], ["Si", 0.2893, 0.6453, 0.0834], ["O", 0.4764, 0.8115, 0.6939], ["O", 0.0642, 0.2629, 0.7864], ["O", 0.2389, 0.1534, 0.4122], ["O", 0.5548, 0.4441, 0.4593], ["O", 0.0869, 0.4519, 0.6819], ["O", 0.9066, 0.3438, 0.669], ["O", 0.2719, 0.0757, 0.8639], ["O", 0.9452, 0.726, 0.1501], ["O", 0.2073, 0.4272, 0.8697], ["Si", 0.7688, 0.3969, 0.4167], ["Si", 0.0386, 0.5623, 0.6282], ["Si", 0.7648, 0.1584, 0.8216], ["Si", 0.1707, 0.0458, 0.9451], ["O", 0.0844, 0.2681, 0.5724], ["O", 0.4715, 0.0915, 0.9563], ["O", 0.5886, 0.1808, 0.2263], ["Si", 0.3319, 0.3824, 0.8535], ["Ta", 0.8579, 0.0167, 0.3855], ["O", 0.8659, 0.9234, 0.904], ["Si", 0.5015, 0.5699, 0.4596], ["O", 0.9726, 0.7021, 0.3593], ["O", 0.5643, 0.7668, 0.1338], ["Si", 0.3297, 0.0248, 0.1475], ["O", 0.3744, 0.3599, 0.7287], ["O", 0.7187, 0.777, 0.8149], ["O", 0.3683, 0.1279, 0.5805], ["Si", 0.9826, 0.9185, 0.833], ["Ta", 0.4425, 0.2502, 0.6341], ["O", 0.8935, 0.5287, 0.0827], ["Si", 0.001, 0.2212, 0.8934], ["O", 0.0852, 0.1456, 0.9592], ["O", 0.7566, 0.2961, 0.1581], ["O", 0.5049, 0.6437, 0.8037], ["O", 0.7541, 0.3995, 0.9626], ["O", 0.9147, 0.949, 0.5165], ["O", 0.4405, 0.3189, 0.2982], ["O", 0.2225, 0.5341, 0.054], ["Si", 0.8916, 0.7568, 0.2699], ["O", 0.9876, 0.9852, 0.72], ["O", 0.5701, 0.5914, 0.996], ["O", 0.2827, 0.9919, 0.2646], ["Si", 0.6823, 0.6116, 0.3095], ["O", 0.2584, 0.8021, 0.7323], ["O", 0.8426, 0.17, 0.5091], ["Si", 0.5139, 0.5406, 0.8879], ["Si", 0.517, 0.8678, 0.0652], ["O", 0.4611, 0.6165, 0.575], ["O", 0.4855, 0.8125, 0.9473], ["O", 0.6981, 0.2943, 0.3695], ["Ta", 0.5641, 0.8055, 0.8153], ["O", 0.9067, 0.5585, 0.6318], ["O", 0.3488, 0.7861, 0.3302], ["O", 0.9531, 0.7898, 0.8016], ["O", 0.8905, 0.1576, 0.8582], ["Si", 0.4642, 0.1914, 0.2664]]}, "structure_after_r2scan": {"lattice_angstrom": [[11.803, 0.115, 0.325], [0.115, 12.58, -0.192], [0.325, -0.192, 12.432]], "sites_fractional": [["O", 0.2842, 0.6808, 0.976], ["O", 0.0784, 0.4866, 0.2893], ["O", 0.3763, 0.4835, 0.9148], ["O", 0.4649, 0.164, 0.7614], ["Si", 0.4322, 0.3815, 0.4159], ["O", 0.3525, 0.2647, 0.9223], ["Si", 0.0435, 0.3474, 0.6727], ["O", 0.7015, 0.1026, 0.8968], ["Si", 0.3928, 0.1473, 0.8725], ["O", 0.1964, 0.6427, 0.3624], ["O", 0.6097, 0.5878, 0.2008], ["O", 0.7563, 0.4165, 0.5416], ["Si", 0.8246, 0.4535, 0.6468], ["O", 0.5713, 0.6347, 0.4079], ["Si", 0.5989, 0.0253, 0.9219], ["O", 0.2733, 0.7041, 0.5653], ["Si", 0.699, 0.4001, 0.849], ["Si", 0.929, 0.6402, 0.0476], ["Si", 0.0198, 0.9677, 0.5994], ["Si", 0.2198, 0.7477, 0.2983], ["O", 0.0933, 0.9563, 0.9061], ["O", 0.0773, 0.2748, 0.3357], ["Ta", 0.0768, 0.1823, 0.4567], ["Si", 0.0118, 0.3757, 0.2927], ["O", 0.3947, 0.1427, 0.173], ["Si", 0.342, 0.0931, 0.4623], ["O", 0.9044, 0.3945, 0.3787], ["O", 0.7265, 0.492, 0.3377], ["Si", 0.0762, 0.5854, 0.3741], ["O", 0.9762, 0.354, 0.1714], ["O", 0.4474, 0.1138, 0.3767], ["Si", 0.7306, 0.2083, 0.2607], ["O", 0.3096, 0.9686, 0.4577], ["O", 0.1464, 0.8524, 0.3486], ["O", 0.7278, 0.048, 0.4642], ["O", 0.2653, 0.5965, 0.7807], ["Ta", 0.7462, 0.1691, 0.543], ["Si", 0.1683, 0.7686, 0.632], ["O", 0.1101, 0.8696, 0.5811], ["O", 0.7103, 0.2808, 0.7993], ["O", 0.4081, 0.9353, 0.1123], ["O", 0.7641, 0.6955, 0.3026], ["Ta", 0.3604, 0.6841, 0.6931], ["Si", 0.2667, 0.9167, 0.3483], ["O", 0.8125, 0.1065, 0.2777], ["O", 0.7518, 0.4781, 0.758], ["O", 0.1974, 0.7237, 0.1733], ["O", 0.5686, 0.4379, 0.8554], ["O", 0.2285, 0.0467, 0.058], ["O", 0.041, 0.6135, 0.9663], ["O", 0.078, 0.0781, 0.5701], ["Si", 0.8429, 0.788, 0.8824], ["O", 0.3955, 0.6282, 0.156], ["O", 0.7667, 0.1173, 0.6821], ["O", 0.3798, 0.3148, 0.5143], ["O", 0.0195, 0.0627, 0.3615], ["O", 0.616, 0.9518, 0.0263], ["O", 0.5977, 0.2399, 0.5837], ["O", 0.8386, 0.7044, 0.9782], ["O", 0.0673, 0.5377, 0.4916], ["O", 0.0698, 0.6816, 0.6516], ["Ta", 0.1927, 0.5632, 0.9219], ["Si", 0.5274, 0.6464, 0.1223], ["O", 0.8847, 0.8669, 0.3072], ["O", 0.5894, 0.9449, 0.8173], ["Ta", 0.8614, 0.379, 0.073], ["O", 0.9596, 0.327, 0.9598], ["O", 0.3791, 0.5028, 0.4057], ["Si", 0.2759, 0.6408, 0.0996], ["O", 0.4775, 0.7959, 0.696], ["O", 0.0752, 0.2753, 0.7721], ["O", 0.2336, 0.1608, 0.4281], ["O", 0.55, 0.4326, 0.4627], ["O", 0.0808, 0.4711, 0.6872], ["O", 0.9055, 0.352, 0.6702], ["O", 0.2819, 0.0742, 0.8578], ["O", 0.9407, 0.714, 0.1561], ["O", 0.1944, 0.4136, 0.8815], ["Si", 0.7714, 0.3991, 0.4109], ["Si", 0.0316, 0.5665, 0.6151], ["Si", 0.771, 0.1655, 0.8049], ["Si", 0.1736, 0.0551, 0.9412], ["O", 0.0932, 0.2957, 0.5609], ["O", 0.4796, 0.0895, 0.9498], ["O", 0.6034, 0.1721, 0.2366], ["Si", 0.3253, 0.3724, 0.8592], ["Ta", 0.8798, 0.0035, 0.3785], ["O", 0.8596, 0.9172, 0.9115], ["Si", 0.4871, 0.5532, 0.4705], ["O", 0.9752, 0.6729, 0.3564], ["O", 0.5564, 0.7727, 0.1289], ["Si", 0.3241, 0.0354, 0.1459], ["O", 0.3699, 0.3527, 0.7342], ["O", 0.727, 0.7648, 0.8187], ["O", 0.3768, 0.1212, 0.5833], ["Si", 0.9849, 0.9154, 0.8411], ["Ta", 0.4455, 0.2459, 0.6349], ["O", 0.8763, 0.5284, 0.0881], ["Si", 0.0085, 0.232, 0.8781], ["O", 0.091, 0.159, 0.9438], ["O", 0.7685, 0.2887, 0.1648], ["O", 0.4945, 0.639, 0.8109], ["O", 0.7479, 0.4032, 0.9668], ["O", 0.9158, 0.953, 0.5189], ["O", 0.4427, 0.3095, 0.3057], ["O", 0.2144, 0.5296, 0.0728], ["Si", 0.8924, 0.7378, 0.28], ["O", 0.9793, 0.9723, 0.7271], ["O", 0.55, 0.5937, 0.0026], ["O", 0.2619, 0.0053, 0.2586], ["Si", 0.6691, 0.6055, 0.3136], ["O", 0.2424, 0.7955, 0.7356], ["O", 0.894, 0.1921, 0.4955], ["Si", 0.4978, 0.5431, 0.8958], ["Si", 0.5149, 0.8703, 0.0589], ["O", 0.4536, 0.5942, 0.5914], ["O", 0.4827, 0.8121, 0.9449], ["O", 0.7219, 0.2786, 0.3805], ["Ta", 0.5668, 0.7963, 0.8133], ["O", 0.8938, 0.5604, 0.6244], ["O", 0.3411, 0.8077, 0.3121], ["O", 0.9708, 0.785, 0.8203], ["O", 0.8994, 0.1673, 0.8414], ["Si", 0.47, 0.1848, 0.2711]]}, "run_times": ["r²SCAN and HSE06 on the channel's crystal in our DFT code (4 atoms): 11 s on 16 vCPUs (Intel Xeon).", "melt, quench and vibrations of the glass with PET-MAD, 6 runs (124 atoms): 1,035 to 2,204 s each on 4 vCPUs (AMD EPYC, Intel Xeon).", "r²SCAN relaxation of the glass in our DFT code, 6 runs (124 atoms): 179 to 843 s each on 16 vCPUs (AMD EPYC).", "levels of the glass in our DFT code, once with HSE06 and twice with dielectric-dependent PBE0, 6 runs (124 atoms): 319 to 1,192 s each on 16 vCPUs (AMD EPYC, Intel Xeon).", "melt and quench of the insulator on the channel with PET-MAD, 10 runs (301 atoms): 680 to 3,142 s each on 16 vCPUs (AMD EPYC, Intel Xeon).", "r²SCAN relaxation of the stack in our DFT code, 10 runs (391 atoms): 357 to 990 s each on 16 vCPUs (AMD EPYC, Intel Xeon)."]}